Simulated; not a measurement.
{"material": "amorphous Ta₁O₁.₅₂N₀.₆₅ on monolayer WS₂", "family": "amorphous insulators on monolayer channels", "design": {"channel": "WS2", "host": "Ta", "guest": null, "share": 0.1, "nitrogen": 0.3}, "what": "one periodic stack of amorphous Ta₁O₁.₅₂N₀.₆₅ and monolayer WS₂, with two interfaces", "formula": "Ta35W12H8N23O57S24", "method": "A stack is periodic, with one perfect trigonal prismatic sheet of 12 formula units between the two faces of a film of the insulator. The film was melted and quenched alone by the learned potential PET-MAD, with every mass set to 25 u, and four hydrogens on each face, which extra anions balance (two H₂O in an oxide). Restraints kept it within 21 Å, the anions apart, and each hydrogen on an anion near its face. That potential, with D3's dispersion, laid the sheet on the film and set the stack's height. Then r²SCAN+rVV10 relaxed its atoms for up to about eight steps at Γ, and r²SCAN at one other k-point lined up the sheet and the film's middle by the potentials at their atoms. The insulator's edges are medians over 6 cells of the glass alone, which PET-MAD quenched and r²SCAN relaxed. They are from PBE0 with 1/ε∞ of exact exchange, in one snapshot of PET-MAD's zero-point and 300 K vibrations. The sheet is cut from the 2H crystal, as r²SCAN+rVV10 relaxes that. Its edges are the free sheet's in HSE06, each moved as spin–orbit coupling moves r²SCAN's. The code is our DFT code, but for the crystal, the spin–orbit shifts and the glass's ε∞, which are VASP's.", "check_against_measurements": {"summary": "This method failed its check, against 20 barriers for holes by photoemission on MoS₂ and WS₂ of one or more layers. A change of insulator was 1.31 eV off (root mean square), where 0.5 was allowed and predicting no change gives 1.28. The values were 1.0 eV off, and the worst, one each of TiO₂ and ZnO, 2.5 eV. Three changes of channel on silica were 0.95 eV off, against 0.57. Six conduction edges by internal photoemission were from 0.4 eV too low to 1.4 eV too high. These figures are from before hydrogen was tethered to the anions in the melt. The channel's gap, which the barrier for electrons subtracts, is unchecked, as are the density, the permittivity and the bonds.", "properties": {}}, "caveats": ["The barriers rest on the dipoles of the film's faces, which the potential and the assumed amount of hydrogen set, and the standard errors leave that out. The potential feels no long-range field, and nothing keeps a film unpolarised. So a stack's barriers are for the film's middle, between faces whose own can differ by 2 eV. An insulator that is grown on a sheet may meet it quite differently, and its screening of the sheet's gap isn't included.", "A stack has a gap if r²SCAN gives it over 0.3 eV at its one k-point. The others are averaged in, and the mean is unsound if they are the majority.", "By our own rule, a cell is partly crystallised if its cations' strongest Bragg peak is over half a perfect crystal's. Glassy ones have 0.15 to 0.4 of it, and some lie between.", "The hybrid's gaps of these glasses can miss those of real films by about 2 eV either way. Silica's is 9.9 eV against a measured 8.9 (Afanas'ev and Stesmans, 2000).", "The quick quench leaves defects in some films, such as molecules of water, or silicon with under four anions."], "this_stack": {"electron_barrier_ev": 0.497, "hole_barrier_ev": 1.221, "r2scan_gap_at_one_k_point_ev": 2.353}, "mean_of_all_stacks": {"electron_barrier_ev": 0.352, "hole_barrier_ev": 1.37, "percent_with_a_gap": 93.75}, "partly_crystallised": false, "strongest_bragg_peak_of_the_cations": 0.342, "closest_pair_across_without_hydrogen": {"atoms": "S–O", "angstrom": 2.8}, "hydrogens_on_no_anion": 0, "oxygens_with_two_or_more_hydrogens": 0, "quench_ps": 13.8, "structure_from_learned_potential": {"lattice_angstrom": [[10.97, 0.0, 0.0], [-5.485, 9.5, 0.0], [0.0, 0.0, 26.856]], "sites_fractional": [["W", 0.1824, 0.6961, 0.0486], ["S", 0.8493, 0.3608, 0.9908], ["S", 0.8495, 0.3612, 0.1072], ["W", 0.3491, 0.0281, 0.0488], ["S", 0.015, 0.6945, 0.9905], ["S", 0.0159, 0.6943, 0.1072], ["W", 0.1822, 0.1943, 0.0493], ["S", 0.85, 0.8611, 0.9913], ["S", 0.8492, 0.8612, 0.1075], ["W", 0.35, 0.5283, 0.0487], ["S", 0.0148, 0.1933, 0.9914], ["S", 0.0156, 0.1953, 0.1071], ["W", 0.516, 0.8616, 0.0485], ["S", 0.1828, 0.5294, 0.9913], ["S", 0.1842, 0.5303, 0.1058], ["W", 0.5158, 0.3609, 0.0494], ["S", 0.1818, 0.0278, 0.9909], ["S", 0.1826, 0.0284, 0.1071], ["W", 0.6826, 0.6941, 0.0491], ["S", 0.3494, 0.3607, 0.9912], ["S", 0.3477, 0.3619, 0.1076], ["W", 0.8482, 0.0269, 0.0493], ["S", 0.516, 0.6945, 0.9907], ["S", 0.5159, 0.6955, 0.1067], ["W", 0.6824, 0.1945, 0.0489], ["S", 0.3491, 0.8616, 0.9905], ["S", 0.3493, 0.8614, 0.1069], ["W", 0.8486, 0.5273, 0.049], ["S", 0.5162, 0.1949, 0.9907], ["S", 0.5155, 0.194, 0.1071], ["W", 0.0158, 0.8609, 0.0493], ["S", 0.6819, 0.5272, 0.9908], ["S", 0.6824, 0.5278, 0.1074], ["W", 0.0155, 0.3613, 0.049], ["S", 0.6829, 0.0279, 0.9907], ["S", 0.6816, 0.0278, 0.1072], ["O", 0.5765, 0.6808, 0.4659], ["O", 0.0295, 0.6275, 0.2714], ["O", 0.2968, 0.3204, 0.8125], ["O", 0.334, 0.2537, 0.5071], ["N", 0.2818, 0.1259, 0.2981], ["Ta", 0.6177, 0.8844, 0.6156], ["Ta", 0.1324, 0.889, 0.7564], ["O", 0.258, 0.0795, 0.7632], ["Ta", 0.8952, 0.1107, 0.4343], ["Ta", 0.6682, 0.9615, 0.843], ["O", 0.694, 0.7652, 0.7564], ["O", 0.5517, 0.1933, 0.2295], ["Ta", 0.0053, 0.5985, 0.6788], ["O", 0.9971, 0.4229, 0.6671], ["Ta", 0.088, 0.4221, 0.4025], ["O", 0.191, 0.8047, 0.3862], ["O", 0.028, 0.5006, 0.3494], ["Ta", 0.4173, 0.2623, 0.7808], ["O", 0.0093, 0.778, 0.8097], ["N", 0.7657, 0.2701, 0.76], ["N", 0.9266, 0.3032, 0.4574], ["O", 0.4335, 0.031, 0.3507], ["O", 0.5513, 0.4709, 0.7752], ["O", 0.2911, 0.3194, 0.6463], ["O", 0.2525, 0.114, 0.4102], ["O", 0.4147, 0.9535, 0.4456], ["Ta", 0.5182, 0.6083, 0.754], ["O", 0.6891, 0.2622, 0.6444], ["N", 0.3933, 0.481, 0.5703], ["Ta", 0.092, 0.0333, 0.2619], ["O", 0.2748, 0.4952, 0.3812], ["Ta", 0.0359, 0.6896, 0.3392], ["O", 0.4479, 0.7675, 0.3912], ["Ta", 0.8341, 0.9588, 0.7332], ["O", 0.6144, 0.7833, 0.5562], ["O", 0.9218, 0.0277, 0.4912], ["N", 0.5405, 0.3526, 0.6039], ["O", 0.766, 0.7353, 0.2739], ["Ta", 0.9472, 0.9951, 0.5591], ["O", 0.727, 0.1453, 0.8666], ["N", 0.9208, 0.8152, 0.5689], ["O", 0.6998, 0.8991, 0.6784], ["Ta", 0.2503, 0.0071, 0.3579], ["N", 0.5196, 0.2317, 0.8276], ["O", 0.9311, 0.2296, 0.3672], ["Ta", 0.0123, 0.6032, 0.8177], ["N", 0.1594, 0.392, 0.2889], ["O", 0.8701, 0.9575, 0.3883], ["O", 0.721, 0.3968, 0.4242], ["O", 0.3437, 0.718, 0.5108], ["N", 0.176, 0.3622, 0.8941], ["Ta", 0.4064, 0.5224, 0.6461], ["N", 0.0614, 0.8816, 0.3228], ["N", 0.4065, 0.6152, 0.8096], ["N", 0.1761, 0.599, 0.847], ["O", 0.0665, 0.3448, 0.7843], ["O", 0.5452, 0.0006, 0.6044], ["O", 0.4163, 0.3807, 0.2372], ["O", 0.128, 0.5796, 0.4417], ["Ta", 0.565, 0.1825, 0.5847], ["O", 0.1275, 0.7975, 0.697], ["Ta", 0.4741, 0.6005, 0.4058], ["N", 0.1462, 0.8162, 0.5038], ["N", 0.6067, 0.3763, 0.3176], ["O", 0.0686, 0.6615, 0.6087], ["O", 0.3745, 0.5849, 0.2108], ["Ta", 0.3629, 0.7666, 0.8249], ["Ta", 0.9412, 0.3258, 0.7319], ["N", 0.7167, 0.8384, 0.8807], ["Ta", 0.5315, 0.9599, 0.3909], ["O", 0.2634, 0.8377, 0.7875], ["N", 0.845, 0.4698, 0.8479], ["Ta", 0.0203, 0.4395, 0.2673], ["O", 0.3331, 0.4807, 0.4709], ["O", 0.8268, 0.0145, 0.7997], ["Ta", 0.4678, 0.2686, 0.2714], ["O", 0.0546, 0.8855, 0.217], ["Ta", 0.7998, 0.3629, 0.4815], ["N", 0.0056, 0.546, 0.7497], ["Ta", 0.0046, 0.7085, 0.5512], ["Ta", 0.6296, 0.3876, 0.6666], ["Ta", 0.8394, 0.1271, 0.3095], ["N", 0.6614, 0.2319, 0.5235], ["Ta", 0.8342, 0.8115, 0.3394], ["Ta", 0.333, 0.2692, 0.5816], ["Ta", 0.2517, 0.7747, 0.4623], ["O", 0.5727, 0.5524, 0.6757], ["O", 0.9187, 0.1482, 0.7096], ["N", 0.8466, 0.2672, 0.2668], ["O", 0.6967, 0.0438, 0.4303], ["O", 0.8847, 0.5347, 0.518], ["O", 0.4768, 0.8631, 0.8792], ["O", 0.8156, 0.0186, 0.5937], ["O", 0.3501, 0.5472, 0.7118], ["O", 0.819, 0.5527, 0.6735], ["O", 0.9823, 0.9249, 0.7299], ["O", 0.1259, 0.1352, 0.577], ["O", 0.1464, 0.1846, 0.2172], ["O", 0.0904, 0.4341, 0.2032], ["O", 0.4943, 0.2744, 0.7133], ["N", 0.6387, 0.666, 0.3641], ["O", 0.3672, 0.1075, 0.5789], ["O", 0.6556, 0.0047, 0.3308], ["Ta", 0.659, 0.4845, 0.3747], ["Ta", 0.455, 0.6347, 0.5232], ["Ta", 0.7143, 0.2848, 0.8264], ["O", 0.5419, 0.8947, 0.7881], ["N", 0.863, 0.6498, 0.366], ["Ta", 0.3032, 0.3005, 0.4455], ["O", 0.1114, 0.2471, 0.4256], ["N", 0.4728, 0.4135, 0.4077], ["N", 0.9189, 0.0108, 0.289], ["O", 0.4455, 0.7118, 0.6305], ["Ta", 0.2208, 0.4408, 0.8275], ["Ta", 0.2358, 0.3924, 0.2271], ["H", 0.6462, 0.2077, 0.2341], ["H", 0.4714, 0.6125, 0.2132], ["H", 0.0377, 0.7938, 0.2275], ["H", 0.7986, 0.7926, 0.2445], ["H", 0.1867, 0.2804, 0.9055], ["H", 0.7988, 0.8243, 0.8725], ["H", 0.1298, 0.3921, 0.92], ["H", 0.6544, 0.7705, 0.9072]]}, "structure_after_r2scan": {"lattice_angstrom": [[10.97, 0.0, 0.0], [-5.485, 9.5, 0.0], [0.0, 0.0, 26.856]], "sites_fractional": [["W", 0.1633, 0.7305, 0.0556], ["S", 0.8295, 0.3954, 0.9982], ["S", 0.83, 0.3962, 0.1155], ["W", 0.3301, 0.0632, 0.0563], ["S", 0.9951, 0.7291, 0.9977], ["S", 0.9965, 0.7283, 0.1144], ["W", 0.162, 0.2287, 0.0572], ["S", 0.83, 0.8962, 0.9989], ["S", 0.8302, 0.8957, 0.1157], ["W", 0.3295, 0.5632, 0.0569], ["S", 0.9949, 0.2281, 0.9989], ["S", 0.995, 0.2288, 0.1154], ["W", 0.4964, 0.8965, 0.0563], ["S", 0.1633, 0.5625, 0.9979], ["S", 0.1632, 0.5662, 0.1141], ["W", 0.4965, 0.3959, 0.0575], ["S", 0.1627, 0.0632, 0.9981], ["S", 0.1633, 0.062, 0.1147], ["W", 0.6632, 0.7292, 0.057], ["S", 0.3302, 0.3958, 0.9993], ["S", 0.328, 0.3957, 0.1158], ["W", 0.8289, 0.0621, 0.0571], ["S", 0.4963, 0.7291, 0.9983], ["S", 0.4966, 0.7306, 0.115], ["W", 0.6631, 0.2293, 0.057], ["S", 0.3306, 0.8974, 0.9975], ["S", 0.3292, 0.896, 0.1147], ["W", 0.8293, 0.5621, 0.0565], ["S", 0.4973, 0.2308, 0.9984], ["S", 0.4959, 0.2285, 0.1154], ["W", 0.9964, 0.8957, 0.0567], ["S", 0.662, 0.562, 0.9985], ["S", 0.6638, 0.563, 0.1156], ["W", 0.9963, 0.3963, 0.0568], ["S", 0.6634, 0.0631, 0.9982], ["S", 0.6621, 0.0621, 0.1154], ["O", 0.6013, 0.6901, 0.4682], ["O", 0.0514, 0.617, 0.2721], ["O", 0.2597, 0.2996, 0.8058], ["O", 0.3358, 0.2383, 0.5031], ["N", 0.3074, 0.117, 0.2955], ["Ta", 0.6281, 0.863, 0.615], ["Ta", 0.1226, 0.8843, 0.7477], ["O", 0.2535, 0.0739, 0.7537], ["Ta", 0.9096, 0.0941, 0.4366], ["Ta", 0.6439, 0.9442, 0.8394], ["O", 0.7009, 0.7395, 0.7605], ["O", 0.5899, 0.191, 0.2289], ["Ta", 0.0086, 0.5867, 0.6724], ["O", 0.9927, 0.4045, 0.6646], ["Ta", 0.1013, 0.4064, 0.4047], ["O", 0.2146, 0.8009, 0.3858], ["O", 0.0535, 0.4937, 0.3504], ["Ta", 0.3987, 0.2686, 0.7694], ["O", 0.0043, 0.7762, 0.8023], ["N", 0.7369, 0.2687, 0.7503], ["N", 0.9428, 0.2965, 0.4563], ["O", 0.4596, 0.0251, 0.3485], ["O", 0.4894, 0.4723, 0.7572], ["O", 0.2914, 0.3022, 0.6416], ["O", 0.2838, 0.1256, 0.4048], ["O", 0.4368, 0.9494, 0.4437], ["Ta", 0.5022, 0.6452, 0.7482], ["O", 0.6916, 0.2454, 0.6395], ["N", 0.4053, 0.4573, 0.5655], ["Ta", 0.1153, 0.0252, 0.2616], ["O", 0.2921, 0.4534, 0.3889], ["Ta", 0.0601, 0.6857, 0.3386], ["O", 0.4565, 0.7519, 0.3908], ["Ta", 0.8093, 0.9275, 0.7329], ["O", 0.6654, 0.7868, 0.5552], ["O", 0.9085, 0.0108, 0.4972], ["N", 0.5411, 0.3274, 0.5966], ["O", 0.7922, 0.7227, 0.2747], ["Ta", 0.9413, 0.9641, 0.5631], ["O", 0.6934, 0.1308, 0.8551], ["N", 0.9391, 0.7942, 0.5687], ["O", 0.6428, 0.8366, 0.6855], ["Ta", 0.2782, 0.0055, 0.3566], ["N", 0.5039, 0.2495, 0.8181], ["O", 0.952, 0.2174, 0.3679], ["Ta", 0.9912, 0.5943, 0.81], ["N", 0.1846, 0.3849, 0.2915], ["O", 0.8957, 0.9496, 0.3911], ["O", 0.7391, 0.3814, 0.4196], ["O", 0.3701, 0.7172, 0.5092], ["N", 0.163, 0.3626, 0.8939], ["Ta", 0.405, 0.5007, 0.6383], ["N", 0.0885, 0.8762, 0.3215], ["N", 0.3591, 0.5862, 0.8012], ["N", 0.1487, 0.5877, 0.8435], ["O", 0.024, 0.3196, 0.7825], ["O", 0.5644, 0.9836, 0.5997], ["O", 0.4386, 0.366, 0.2308], ["O", 0.1559, 0.5718, 0.4408], ["Ta", 0.5706, 0.1616, 0.5804], ["O", 0.1172, 0.7912, 0.689], ["Ta", 0.501, 0.6012, 0.4105], ["N", 0.1615, 0.8035, 0.5002], ["N", 0.6178, 0.372, 0.3163], ["O", 0.0941, 0.6444, 0.6046], ["O", 0.4027, 0.5871, 0.2222], ["Ta", 0.3282, 0.7431, 0.8199], ["Ta", 0.9106, 0.3018, 0.7261], ["N", 0.7001, 0.8434, 0.8851], ["Ta", 0.5498, 0.9486, 0.3892], ["O", 0.2561, 0.8266, 0.7772], ["N", 0.8231, 0.463, 0.8401], ["Ta", 0.044, 0.4295, 0.2702], ["O", 0.3662, 0.4863, 0.4741], ["O", 0.8051, 0.9936, 0.7979], ["Ta", 0.4927, 0.2598, 0.2672], ["O", 0.0816, 0.8837, 0.2148], ["Ta", 0.8104, 0.3501, 0.4792], ["N", 0.9957, 0.537, 0.7433], ["Ta", 0.025, 0.6918, 0.5486], ["Ta", 0.6327, 0.3765, 0.6591], ["Ta", 0.8605, 0.1137, 0.3108], ["N", 0.6713, 0.2132, 0.52], ["Ta", 0.8549, 0.8016, 0.3401], ["Ta", 0.334, 0.242, 0.5762], ["Ta", 0.2759, 0.7688, 0.4606], ["O", 0.5776, 0.536, 0.6594], ["O", 0.8657, 0.1151, 0.7084], ["N", 0.8704, 0.2559, 0.2686], ["O", 0.7147, 0.0395, 0.4286], ["O", 0.8967, 0.5205, 0.5157], ["O", 0.4542, 0.8572, 0.8704], ["O", 0.8337, 0.9824, 0.6142], ["O", 0.3682, 0.5907, 0.6946], ["O", 0.8253, 0.5416, 0.661], ["O", 0.9735, 0.9225, 0.7242], ["O", 0.1244, 0.106, 0.5741], ["O", 0.164, 0.1798, 0.2199], ["O", 0.1179, 0.4288, 0.2058], ["O", 0.4953, 0.2753, 0.7067], ["N", 0.6643, 0.6658, 0.3662], ["O", 0.3703, 0.0824, 0.5736], ["O", 0.6755, 0.9866, 0.3302], ["Ta", 0.6791, 0.4786, 0.374], ["Ta", 0.4785, 0.6341, 0.5286], ["Ta", 0.6906, 0.2802, 0.8176], ["O", 0.527, 0.8393, 0.7814], ["N", 0.8852, 0.6412, 0.3653], ["Ta", 0.321, 0.3046, 0.4423], ["O", 0.1187, 0.2286, 0.4329], ["N", 0.5059, 0.4174, 0.4113], ["N", 0.9414, 0.9985, 0.2912], ["O", 0.4482, 0.6871, 0.6041], ["Ta", 0.1858, 0.4146, 0.8236], ["Ta", 0.2633, 0.3905, 0.2295], ["H", 0.6838, 0.2076, 0.238], ["H", 0.5018, 0.6193, 0.2203], ["H", 0.0513, 0.7865, 0.2227], ["H", 0.8269, 0.7777, 0.2446], ["H", 0.1769, 0.2855, 0.9086], ["H", 0.7857, 0.8331, 0.8796], ["H", 0.1335, 0.4098, 0.9198], ["H", 0.64, 0.783, 0.9137]]}, "definitions": "The barrier for holes is the channel's valence edge less the insulator's, and that for electrons is the insulator's conduction edge less the channel's. By our own rule, the glass's valence edge passes over one filled level for every 20 anions, which in oxides usually puts it 0.2 to 0.7 eV under the highest, and with nitrogen can put it further. Its conduction edge passes over up to as many empty levels that are spread over fewer than ten atoms.", "run_times": ["r²SCAN and HSE06 on the channel in our DFT code, 2 runs (3 to 12 atoms): 22 to 28 s each on 16 vCPUs (AMD EPYC, Intel Xeon).", "melt, quench and vibrations of the glass with PET-MAD, 6 runs (98 atoms): 1,614 to 2,679 s each on 4 vCPUs (AMD EPYC).", "r²SCAN relaxation of the glass in our DFT code, 6 runs (98 atoms): 198 to 735 s each on 16 vCPUs (AMD EPYC, Intel Xeon).", "levels of the glass in our DFT code, once with HSE06 and twice with dielectric-dependent PBE0, 6 runs (98 atoms): 195 to 745 s each on 16 vCPUs (AMD EPYC, Intel Xeon).", "melt and quench of the film with PET-MAD, 16 runs (123 atoms): 758 to 1,588 s each on 4 vCPUs (AMD EPYC, Intel Xeon).", "relaxation of the sheet on the film with PET-MAD and D3, 16 runs (159 atoms): 394 to 850 s each on 4 vCPUs (AMD EPYC).", "r²SCAN+rVV10 relaxation of the stack in our DFT code, 16 runs (159 atoms): 65 to 142 s each on 16 vCPUs (AMD EPYC, Intel Xeon)."]}